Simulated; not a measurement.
{"formula": "TaCoIr", "space_group": "C2/m", "property": "relaxed structure and formation energy", "method": {"name": "r²SCAN", "program": "dft", "known_error": "On magnetic metals in our tests, it missed measured formation enthalpies by 0.08 eV per atom and volumes by 2% on average. Its competing phases and elements may have used any of our builds. Put on one zero, their energies agreed within 0.13 meV per atom in nine of ten, but about one magnetic run in fifty ended in another state."}, "notes": ["A learned potential took the relaxation's first steps, and DFT finished it. No distortion of lower symmetry was looked for, except any that an order of spins or orbitals brings, so the crystal may be unstable against one.", "The values with spin–orbit coupling rest on a further run, with no atom moved and the spins started along c. All the others leave it out.", "The hull is built from a list of measured and predicted phases of these elements, in the same method. Most of those were relaxed by a learned potential and then loosely by DFT, which in a few left the potential's cell as it was.", "In our tests the cohesive energies of 22 transition metals missed by 0.4 eV per atom on average, and a compound carries its elements' errors in proportion.", "The states at the Fermi level are averaged over about 0.1 eV.", "A label such as Co1 counts that element's sites, in the structure's order.", "The formation energy is relative to bcc Ta, ferromagnetic fcc Co (lower in r²SCAN than its usual form) and fcc Ir.", "r²SCAN puts the magnetic metals Cr, Fe and Co too low in energy beside many of their compounds, so one that has been made can seem unstable, most of all where that element is among its competing phases. In our tests, the formation energies of CoSb, Co₂P, Zr₂Co, HfCo₂, FeGe, FeSi and Cr₃Si lay about 0.1 to 0.2 eV per atom above measured ones, but those of Pt's alloys with Cr or Fe (CrPt₃, FePt, FePt₃ and Fe₃Pt) lay about as far below.", "r²SCAN can give a metal moments that are too large, or that the real one lacks, and can choose the wrong order."], "structure": {"cell": {"a": 8.255, "b": 4.113, "c": 5.283, "beta": 102.45}, "sites": [["Ta", "4i", 0.3578, 0, 0.194], ["Co", "2a", 0, 0, 0], ["Co", "2c", 0, 0, 0.5], ["Ir", "4i", 0.3152, 0, 0.6881]], "relaxed_in": "r²SCAN", "before_relaxation": {"source": "a calculated one from the Alexandria database", "space_group": "C2/m", "cell": {"a": 8.609, "b": 3.871, "c": 5.39, "beta": 105.18}, "sites": [["Ta", "4i", 0.3579, 0, 0.1893], ["Co", "2a", 0, 0, 0], ["Co", "2c", 0, 0, 0.5], ["Ir", "4i", 0.325, 0, 0.6818]]}}, "values": {"formation_energy_eV_per_atom": -0.452, "energy_above_hull_meV_per_atom": 0, "cohesive_energy_eV_per_atom": 7.05, "band_gap_eV": 0.0, "states_at_fermi_level_per_eV_per_atom": 0.45, "unenhanced_sommerfeld_coefficient_mJ_per_K2_per_mol_of_atoms": 1.07, "density_g_per_cm3": 16.39, "volume_Å3_per_atom": 14.6, "magnetic_order": "ferromagnetic", "kind_of_order_is_decided_in_this_method": true, "net_moment_μB_per_formula_unit": 1.4, "formation_energy_with_spin_orbit_eV_per_atom": -0.459, "band_gap_with_spin_orbit_eV": 0.0, "states_at_fermi_level_with_spin_orbit_per_eV_per_atom": 0.47, "dimensions_of_bonding": 3, "is_polar": false, "nearest_neighbours_Å": {"Co–Ir": 2.58, "Ta–Ir": 2.62, "Co–Co": 2.64}, "neighbours": {"Ta": "5 Ir at 2.62 to 2.71 Å, 5 Co (2 at 2.68, 2 at 2.72 and 1 at 2.91 Å) and 2 Ta at 3.17 Å", "Co1": "2 Co at 2.64 Å, 6 Ta (4 at 2.68 and 2 at 2.91 Å) and 4 Ir at 2.86 Å [cuboctahedron]", "Co2": "6 Ir (2 at 2.58 and 4 at 2.86 Å), 2 Co at 2.64 Å and 4 Ta at 2.72 Å [cuboctahedron]", "Ir": "5 Co (1 at 2.58 and 4 at 2.86 Å), 5 Ta at 2.62 to 2.71 Å and 2 Ir at 2.90 Å [cuboctahedron]"}, "lowest_mixture_of_other_formulas": [{"formula": "TaIr", "space_group": "Cmcm", "share_of_atoms": 0.667, "formation_energy_eV_per_atom": -0.652, "structure_is_by_analogy": true}, {"formula": "Co", "share_of_atoms": 0.333}], "energy_above_that_mixture_meV_per_atom": -17}, "notes_on_the_results": {"notes": ["The TaIr in the mixture lies 11 meV per atom below a measured form, which is in space group Pmma (COD 1523600).", "Another structure of this formula, one from OQMD in space group P6_3/mmc, lies 18 meV per atom above the crystal."]}, "run_times": {"relaxation_and_ground_state": ["The learned potential PET-OMat, first guess at the structure, which DFT may not use (6 atoms): 8 s on 4 vCPUs (AMD EPYC).", "r²SCAN single point, 6 runs (6 atoms): from 15 s (120 k-points, spin-polarised) to 31 s (540 k-points, spin-polarised, light settings) on 4 vCPUs (Intel Xeon), summing to 2.2 min.", "r²SCAN single point, 13 runs (spin-polarised): from 10 s (12 atoms, 240 k-points, light settings) to 81 s (24 atoms, 288 k-points) on 16 vCPUs, summing to 5.2 min.", "r²SCAN relaxation, 5 runs (spin-polarised): from 9 s (6 atoms, 480 k-points, 5 steps) to 3.5 min (24 atoms, 128 k-points, 6 steps) on 16 vCPUs, summing to 4.7 min.", "r²SCAN single point with band energies (6 atoms, 1,152 k-points, bands at 642 k-points, spin-polarised): 21 s on 16 vCPUs (AMD EPYC).", "r²SCAN single point with density of states (6 atoms, 245 k-points, 1,960-point k-mesh for the density of states, spin-polarised): 11 s on 16 vCPUs (AMD EPYC).", "r²SCAN+SOC single point with density of states (6 atoms, 245 k-points, 1,960-point k-mesh for the density of states): 26 s on 16 vCPUs (AMD EPYC).", "Together these used 3.1 vCPU-hours."]}}